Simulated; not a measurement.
{"series": "WF6*, on the clean faces of conductors", "what_changes": "the face", "about": "These values are gathered from the members' own records, and the series may have further members that aren't given here. A pair of members is compared in the methods that have both. The methods disagree on it if two put it in opposite orders, each by more than any stated margin, and it's otherwise too close to tell if one is within that margin. Signs are counted likewise. A percentage is null where the mean size is within the margin. Agreement between methods doesn't show that they're right.", "quantities": [{"quantity": "the energy of WF6(g) → WF6*, in eV", "methods_and_checks": ["Plane-wave PAW DFT. rev-vdW-DF2 made the structures and vibrations, from starts that learned potentials proposed, and r²SCAN+rVV10, optB88-vdW and RPBE are single points on those structures. optB88-vdW is close kin to rev-vdW-DF2, so their agreement shows little, and RPBE has no dispersion, so it binds large fragments too weakly. A star marks what is adsorbed. Each fragment is alone in its cell on a clean face, where a film that grows is crowded and rough. Energies are electronic, with no zero-point energy unless they say so. Against 9 binding energies of H, O and small molecules on Ru, Rh and Ir, derived from measurements, the mean absolute error was 0.33 eV (29% of the mean size) in rev-vdW-DF2, 0.49 (43%) in r²SCAN+rVV10, 0.33 (29%) in optB88-vdW and 0.29 (25%) in RPBE. In rev-vdW-DF2, all of them were too strong. RPBE's error is mostly that of NH₃ and two alkanes, which it binds too weakly or not at all. In rev-vdW-DF2, 7 differences between them of over 0.2 eV (0.61 on average) were 25% off, and 100% had the right sign. So rev-vdW-DF2 missed our pass mark (0.2 eV and 25%, with differences under 50% off and 85% right in sign). Trends between faces are barely tested. No measured case had a halogen, a precursor or a large ligand, or was on Mo or a compound. In all 26 whole reactions that were checked against tabulated enthalpies (of metal halides, carbonyls and RuO₄), all four methods put the way from the gaseous precursor to the film too far uphill, by a mean 1.6 to 1.9 eV a molecule (47% to 57% of the mean size). Their spread doesn't show this error, and how it's shared among the steps is unknown."], "members": [{"member": "W(110)", "note": "In DFT 1 of its 5 starts didn't stay whole, and the lowest of those became WF5* + F*, so this minimum may be a high and short-lived one, whose energy is no guide to how strongly the face binds it.", "rev-vdW-DF2": -1.14, "r²SCAN+rVV10": -1.62, "optB88-vdW": -1.32, "RPBE": -0.17}, {"member": "tetragonal WSi₂(112)", "rev-vdW-DF2": -0.97, "r²SCAN+rVV10": -1.44, "optB88-vdW": -1.13, "RPBE": -0.26}], "agreement": {"margin": 0.05, "all methods but RPBE": {"on_each_member's_sign": {"agree": 2, "disagree": 0}, "on_each_pair's_order": {"agree": 1, "disagree": 0}}, "all methods": {"on_each_member's_sign": {"agree": 2, "disagree": 0}, "on_each_pair's_order": {"agree": 0, "disagree": 1}}, "r²SCAN+rVV10 against rev-vdW-DF2": {"on_each_member's_sign": {"agree": 2, "disagree": 0}, "on_each_pair's_order": {"agree": 1, "disagree": 0}, "mean_difference": -0.475, "mean_absolute_difference_as_percent_of_the_mean_size": 45.0, "mean_absolute_difference_in_changes_between_members_as_percent_of_their_mean_size": 5.9}, "optB88-vdW against rev-vdW-DF2": {"on_each_member's_sign": {"agree": 2, "disagree": 0}, "on_each_pair's_order": {"agree": 1, "disagree": 0}, "mean_difference": -0.17, "mean_absolute_difference_as_percent_of_the_mean_size": 16.1, "mean_absolute_difference_in_changes_between_members_as_percent_of_their_mean_size": 11.8}, "RPBE against rev-vdW-DF2": {"on_each_member's_sign": {"agree": 2, "disagree": 0}, "on_each_pair's_order": {"agree": 0, "disagree": 1}, "mean_difference": 0.84, "mean_absolute_difference_as_percent_of_the_mean_size": 79.6, "mean_absolute_difference_in_changes_between_members_as_percent_of_their_mean_size": 152.9}}}]}